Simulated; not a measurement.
{"formula": "La2Rh5Cu5", "space_group": "Pmmm", "property": "plasma frequency and Fermi velocity", "method": {"name": "r²SCAN", "program": "The DFT code and BoltzTraP2 26.3.1", "known_error": "In our tests on 28 metals, its plasma frequencies missed the measured ones by 13% in the median and were mostly too high, most of all in the magnets Fe and FeSn, at 1.7 and 2.6 times the measured."}, "notes": ["BoltzTraP2 interpolated the bands from 3240 irreducible k-points. The sums over the Fermi surface are at 300 K, without spin–orbit coupling. The plasma frequency is Drude's, unscreened. All electrons are taken to have one mean free path λ, which isn't calculated. Correlations that make electrons heavier are left out."], "values": {"plasma_frequency_eV": 3.28, "rms_fermi_velocity_1e5_m_per_s": 3.33, "resistivity_times_mean_free_path_1e-16_ohm_m2": 16.7, "lowest_plasma_frequency_eV": 2.22, "highest_plasma_frequency_eV": 3.71, "resistivity_times_mean_free_path_along_best_axis_1e-16_ohm_m2": 12.1, "resistivity_times_mean_free_path_along_worst_axis_1e-16_ohm_m2": 34.9}, "structure": {"cell": {"a": 4.039, "b": 5.366, "c": 9.004}, "sites": [["La", "1a", 0, 0, 0], ["La", "1g", 0, 0.5, 0.5], ["Rh", "1d", 0.5, 0, 0.5], ["Rh", "4v", 0.5, 0.2523, 0.246], ["Cu", "1f", 0.5, 0.5, 0], ["Cu", "2q", 0, 0, 0.3326], ["Cu", "2r", 0, 0.5, 0.1635]], "relaxed_in": "r²SCAN", "starting_structure": "a calculated one from the Alexandria database"}, "ground_state": {"method": "r²SCAN", "program": "dft", "energy_above_hull_meV_per_atom": 9, "magnetic_order": "none"}, "notes_on_the_results": {"notes": ["The plasma frequency is 3.71 eV along b, 3.69 along a and 2.22 along c, with a root mean square of 3.28. On their own k-mesh, these sums have 0.61 states per eV and atom at the Fermi level.", "The resistivity times λ is 12.1 × 10⁻¹⁶ Ω m² along a, 14.6 along b and 34.9 along c, with a harmonic mean of 16.7."]}, "run_times": {"this_property": ["r²SCAN single point with band energies, 14 runs (12 atoms, 210 k-points): from 12 s (bands at 80 k-points) to 30 s (bands at 320 k-points) on 16 vCPUs (AMD EPYC), summing to 5.7 min.", "BoltzTraP2, band interpolation and Boltzmann transport, 4 runs (12 atoms): from 3 s (11 bands, 80 irreducible k-points) to 10 s (12 bands, 1,188 irreducible k-points) on 4 vCPUs (AMD EPYC), summing to 21 s.", "BoltzTraP2, band interpolation and Boltzmann transport (12 atoms, 12 bands, 3,240 irreducible k-points): 34 s on 32 vCPUs (AMD EPYC).", "Together these used 1.8 vCPU-hours."]}}